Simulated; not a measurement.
{"formula": "Cu3Ga3Te4Se2", "space_group": "C2", "property": "point defect", "of": {"defect": "Cu on Ga's site", "site": ["Ga", "4c", 0.2066, 0.9907, 0.4686]}, "method": {"name": "HSE06 supercell at one k-point, with the atoms held where r²SCAN+rVV10 left them after a search in PBEsol, and corrected for its size", "program": "VASP 6.6.1, with our DFT code for the band gap and the permittivities, and pydefect 0.10.1 for the correction", "known_error": "This sort of defect wasn't checked systematically, but donors' levels deeper than 0.1 eV were 0.3 eV from measured ones on average, and anion vacancies' 0.5 eV."}, "notes": ["Charges from +2 to −4 were calculated, in a supercell of 96 atoms whose images lie 11.7 Å apart. There, at one mean-value k-point, away from Γ, VASP relaxed 23 defect structures with PBEsol, and then, with r²SCAN+rVV10, the best at each charge that the defect held. A relaxation stops, often at its first step in the second functional, once it is predicted to gain under 4 meV more in the first or 8 meV in the second, and that gain is counted. One that runs out of steps may have up to 50 meV left. The size correction (after Kumagai and Oba) uses a static permittivity of 12.6 to 13.5 by axis. Of three sites it is on the one that is lowest at a charge of −2, by 0.02 and 0.08 eV in PBEsol. Its other charges were started only there, and on another site its levels may differ.", "Where Cu has a partly filled d or f shell, its levels are less sure, since its structures and spins come from semilocal functionals, and a hybrid too can misplace such a shell.", "Only the nearest neighbours are listed, so longer bonds may be left out.", "The remaining notes are on the crystal's structure and ground state.", "r²SCAN+rVV10 puts Cu's and Ag's filled d levels too high, so such a compound's gap is typically 0.6 to 1.1 eV too narrow, and can close.", "With spin–orbit coupling a gap in r²SCAN+rVV10 is usually too narrow, so it needn't be nearer the real one than the gap without."], "caution": "Some of these results are doubtful; see the notes after them.", "values": {"host_band_gap_eV": 1.31, "stable_charges": [0, -1, -2], "transition_levels": [{"charges": "0/-1", "above_valence_band_eV": null, "below_conduction_band_eV": null}, {"charges": "-1/-2", "above_valence_band_eV": null, "below_conduction_band_eV": null}]}, "structure": {"cell": {"a": 35.382, "b": 5.875, "c": 5.86, "beta": 99.27}, "sites": [["Cu", "4c", 0.0363, 0, 0.2854], ["Cu", "4c", 0.1253, 0.5145, 0.3844], ["Cu", "4c", 0.2057, 0.5201, 0.9399], ["Ga", "4c", 0.0385, 0.498, 0.7887], ["Ga", "4c", 0.1246, 0.9961, 0.865], ["Ga", "4c", 0.2066, 0.9907, 0.4686], ["Te", "4c", 0.0812, 0.2501, 0.5629], ["Te", "4c", 0.0811, 0.7529, 0.0913], ["Te", "4c", 0.1663, 0.2633, 0.1652], ["Te", "4c", 0.2499, 0.2538, 0.7637], ["Se", "2a", 0, 0.2501, 0], ["Se", "2b", 0, 0.7478, 0.5], ["Se", "4c", 0.1649, 0.7494, 0.6637]], "relaxed_in": "r²SCAN+rVV10", "starting_structure": "a calculated one from the Materials Project"}, "ground_state": {"method": "r²SCAN+rVV10", "program": "our DFT code", "energy_above_hull_meV_per_atom": 17, "magnetic_order": "none"}, "notes_on_the_results": {"notes": ["VASP then ran HSE06 on five of the defect's structures and on the perfect cell, with the atoms held. Those are the states that were stable in r²SCAN or might become so, with any other spin that lay lowest in PBEsol but that neither of the two could hold, and the hybrid hasn't tested any other charge. The valence-band top is the perfect cell's highest level, moved by r²SCAN's step from its k-point to the true top, and the gap of 1.3 eV is HSE06's by our DFT code. These values leave out spin–orbit coupling, which narrows the ground state's gap by 0.13 eV.", "A carrier is widely spread in the hybrid. In so small a cell its exchange with itself and the size correction then make its level too deep, so that isn't settled. In our tests such acceptors came out 0.15 to 0.35 eV deeper than measured.", "As the Fermi level rises through the gap, the defect's charge goes from 0 to −1, then −2. (0/−1) isn't settled, and came out 0.13 eV above the valence-band top and 1.18 eV below the conduction-band bottom. (−1/−2) isn't settled, and came out 0.43 eV above the valence-band top and 0.88 eV below the conduction-band bottom. No positive state was found to be stable in the gap (though the crossing (+1/0) lies only 0.05 eV inside the valence band).", "Counting from the valence-band top, the study from r²SCAN+rVV10's energies, in the same gap, has (0/−1) at 0.07 eV; (−1/−2) at 0.31 eV.", "At a charge of −2, it has 1 Se at 2.38 Å and 3 Te at 2.55 Å, where Ga had 1 Se at 2.46 Å and 3 Te at 2.62 Å. At a charge of −1, with one unpaired electron and 31% of the atoms' spin on one Cu, two Te and one Se, it has 1 Se at 2.38 Å and 3 Te at 2.55 Å, where Ga had 1 Se at 2.46 Å and 3 Te at 2.62 Å. At a charge of 0, it has 1 Se at 2.38 Å and 3 Te at 2.55 Å, where Ga had 1 Se at 2.46 Å and 3 Te at 2.62 Å.", "At a charge of 0 and −1 a carrier has a wide orbital, which in so small a cell gains up to 0.05 eV too much by exchange with itself, so it may be bound that much less.", "In r²SCAN another spin lay about as low at a charge of 0. The hybrid may not have been run with that spin, so such a charge may be more stable than it seems here.", "The remaining notes are on the crystal's structure and ground state.", "The ground state's band edges weren't searched for again with spin–orbit coupling, so its gap with that may be too wide."]}, "run_times": {"this_property": ["Our DFT code, r²SCAN single point (24 atoms, 20 k-points): 29 s on 4 vCPUs (AMD EPYC 9R45).", "Our DFT code, r²SCAN single point (24 atoms, 80 k-points): 26 s on 16 vCPUs (AMD EPYC).", "Our DFT code, r²SCAN single point with band energies, 3 runs (24 atoms): from 54 s (35 k-points, bands at 4 k-points) to 5.1 min (42 k-points, bands at 62 k-points) on 4 vCPUs (Intel Xeon), summing to 7.1 min.", "Our DFT code, HSE06 single point with band energies (24 atoms, 25 k-points, bands at 1 k-point): 7.7 min on 32 vCPUs (Intel Xeon).", "Our DFT code, r²SCAN DFPT Γ-point phonons, permittivity and Born charges with their ground state (24 atoms, 80 k-points, further k-points of its own for the field's response): 12 min on 16 vCPUs (AMD EPYC).", "pydefect, finite-size charge corrections, 28 runs: 2 to 4 s each on 4 vCPUs, summing to 64 s.", "Its runs, timed or not, include those on the perfect crystal, and the semilocal search for the defect's structures."]}}